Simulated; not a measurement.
{"formula": "K4Ce3InSe8", "space_group": "R-3m", "property": "electric field gradients and quadrupole couplings", "method": {"name": "r²SCAN+rVV10", "program": "dft", "known_error": "In our tests on 74 crystals, none a known magnet or with a U, 83 quadrupole couplings lay typically 10% from the measured ones, but small ones can be far off, and in four salts with nearly degenerate d orbitals Fe's Mössbauer splittings were mostly 1.6 to 3 times too large."}, "notes": ["The gradients are for atoms at rest. Vzz is the tensor's principal value of largest size. A coupling is the size of eQVzz/h, for the isotope's tabulated quadrupole moment Q (Stone, IAEA, INDC(NDS)-0833, 2021). A site's number counts its element's sites in the structure's order.", "Spin–orbit coupling is left out, which can move the gradients at and beside Ce and In. In our tests it moved some heavy elements' by next to nothing, and Bi's in Bi₂Se₃ by over half.", "The gradients are those of the magnetic state, whose order, uneven filling of the orbitals or slight distortion can give a site a gradient or an asymmetry that the structure's symmetry forbids. Where it makes a site's atoms differ, the largest is given. An NQR line leaves out the hyperfine field of that order, which would split it.", "The remaining notes are on the crystal's structure and ground state.", "r²SCAN leaves the 4f electron of trivalent Ce at the Fermi level, which can make an insulator a metal. A partly filled 4f shell has several states in r²SCAN, and a calculation can end in one that is up to 0.1 eV per atom above the lowest.", "r²SCAN+rVV10 can give a metal moments that are too large, or that the real one lacks, and can choose the wrong order."], "caution": "Some of these results are doubtful; see the notes after them.", "values": {"sites": {"K1": {"Vzz_1e21_V_per_m2": -0.98, "asymmetry": 0.0, "isotope": "39K", "quadrupole_coupling_size_MHz": 1.43, "highest_NQR_line_MHz": 0.717}, "K2": {"Vzz_1e21_V_per_m2": -1.34, "asymmetry": 0.13, "isotope": "39K", "quadrupole_coupling_size_MHz": 1.95, "highest_NQR_line_MHz": 0.977}, "Ce": {"Vzz_1e21_V_per_m2": null}, "In": {"Vzz_1e21_V_per_m2": -0.17, "asymmetry": 0.0, "Vzz_axis": "along c", "isotope": "115In", "quadrupole_coupling_size_MHz": 3.26, "highest_NQR_line_MHz": 0.543}, "Se1": {"Vzz_1e21_V_per_m2": 1.16, "asymmetry": 0.0}, "Se2": {"Vzz_1e21_V_per_m2": 14.9, "asymmetry": 0.06}}}, "structure": {"cell": {"a": 8.58, "c": 22.7}, "sites": [["K", "3a", 0, 0, 0], ["K", "9e", 0.5, 0, 0], ["Ce", "9d", 0.5, 0, 0.5], ["In", "3b", 0, 0, 0.5], ["Se", "6c", 0, 0, 0.2384], ["Se", "18h", 0.1726, 0.8274, 0.0967]], "relaxed_in": "r²SCAN+rVV10", "starting_structure": "a calculated one from the Alexandria database"}, "ground_state": {"method": "r²SCAN+rVV10", "program": "dft", "energy_above_hull_meV_per_atom": 44, "magnetic_order": "ferromagnetic", "kind_of_order_is_decided_in_this_method": false}, "notes_on_the_results": {"notes": ["In 10²¹ V/m², Vzz comes out as +3.82 (asymmetry 0.28) at Ce. That isn't given as a value, since the f shell may be partly filled, and this calculation can't be relied on for which of its orbitals are filled.", "At In, a coarser mesh of k-points changes the gradient by 6%.", "By Löwdin's projections, In's p orbital along the axis of Vzz holds 0.52 electrons, and the two across it 0.51 each on average. These counts move charge from anions to cations, so they compare only between sites with like neighbours, and to about 0.03 electron. In our tests an imbalance of under 0.2 electron followed the gradient poorly.", "At K1, K2, Se1 and Se2, a coarser mesh of k-points may change the gradient by up to a quarter, or by 0.04 × 10²¹ V/m² where it is small.", "The remaining notes are on the crystal's structure and ground state.", "The magnetic order is undecided, since the lowest states are too close to rank with confidence."]}, "run_times": {"this_property": ["r²SCAN+rVV10 single point with electric field gradients, 2 runs (16 atoms, spin-polarised): 4.8 min (6×6×6 k-mesh) and 5.4 min (432 k-points) on 16 vCPUs (Intel Xeon).", "r²SCAN+rVV10 single point (16 atoms, 8×8×8 k-mesh, spin-polarised): 5.6 min on 16 vCPUs (Intel Xeon).", "Together these used 4.2 vCPU-hours."]}}